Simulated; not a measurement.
{"formula": "Bi2SnF8", "space_group": "C2/m", "property": "elastic stiffness", "method": {"name": "r²SCAN, from the stresses under strains of about 1% with the atoms relaxed, at 0 K", "program": "dft", "known_error": "In our tests of r²SCAN on semiconductors and insulators without moments, the bulk modulus was typically 6% from the measured one (167 crystals), and the shear modulus 4%, mostly too high (57)."}, "notes": ["The constants are the independent ones, in Voigt's notation, with x along a and y in the plane of a and b.", "The values leave out spin–orbit coupling.", "The remaining notes are on the crystal's structure and ground state.", "Without spin–orbit coupling, the gap in r²SCAN of a compound of Pb, Bi or Po can be far wider than the real one, as it is in PbTe and Bi₂Te₃.", "With spin–orbit coupling a gap in r²SCAN is usually too narrow, so it needn't be nearer the real one than the gap without."], "structure": {"cell": {"a": 7.122, "b": 10.517, "c": 4.349, "beta": 103.3}, "sites": [["Bi", "4g", 0, 0.3192, 0], ["Sn", "2c", 0, 0, 0.5], ["F", "4h", 0, 0.2386, 0.5], ["F", "4i", 0.359, 0, 0.6867], ["F", "8j", 0.1873, 0.1364, 0.0811]], "relaxed_in": "r²SCAN", "starting_structure": "a calculated one from the Alexandria database"}, "values": {"bulk_modulus_GPa": null, "shear_modulus_GPa": null, "young_modulus_GPa": null, "poisson_ratio": null, "elastically_stable": false, "elastic_constants_GPa": {"C11": 153, "C12": 50.9, "C13": 36.5, "C22": 145, "C23": 55.0, "C33": 121, "C44": 8.2, "C55": 25.5, "C66": -27.5, "C15": 3.6, "C25": 2.6, "C35": -8.8, "C46": 6.4}, "density_g_per_cm3": 7.21}, "ground_state": {"method": "r²SCAN", "program": "dft", "energy_above_hull_meV_per_atom": 74, "magnetic_order": "none"}, "notes_on_the_results": {"notes": ["The crystal is mechanically unstable, and has no moduli: a strain in the proportions ε₄ = −0.2, ε₆ = 1 lowers its energy."]}, "run_times": {"this_property": ["r²SCAN relaxation in a fixed cell for the elastic constants, 9 runs (11 atoms, 128 k-points): from 6 s (1 step) to 19 s (7 steps) on 16 vCPUs (AMD EPYC), summing to 2.0 min."]}}